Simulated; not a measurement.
{"title": "Diffusion of K through Ta₂N, by Ta vacancies", "series": ["Guests in Ta₂N, on the Ta site", "K in conducting nitrides, on a metal's site"], "method": "Plane-wave PAW DFT in our DFT code, in a neutral periodic cell of the ideal crystal, of fixed size, at 0 K, with no zero-point energy or spin–orbit coupling. The learned potential PET-OMat-S 1.0 proposed starting structures, and gives none of the values. r²SCAN relaxed them with quicker settings: a 2×2×2 k-mesh, a smearing of 0.2 eV, coarser grids, larger cores for a host's late metals, and plane waves that fade out around 390 eV. r²SCAN's energies are single points at those structures, on a 6×6×6 mesh (interpolated from a coarser one) with that cutoff at 510 eV and a search for lower electronic and magnetic states, and are extrapolated from a smearing of 0.1 eV to none. PBEsol, RPBE and optB86b-vdW gave single points on the coarse mesh, with spin only where r²SCAN has moments and with those structures stretched to each one's own lattice, and take r²SCAN's correction for the mesh. Tantalum has 13 valence electrons.", "search": "The potential found 28 forms and tried 115 paths between them. r²SCAN then made 20 relaxations, screened the saddles that could matter by single points, and made 21 climbing-image elastic bands, from bent starts. No saddle's vibrations were calculated. The search allows one vacancy, within 5.5 Å of the guest, and at most one host atom on a wrong site, so it leaves out clusters of vacancies. This is diffusion through the perfect lattice, while in a real film grain boundaries are often much faster.", "definitions": "The migration barrier is the highest saddle of the lowest path found on which the guest can travel without end, over the defect's lowest form. The pair has to travel as a whole, so the vacancy must also get round the guest, or leave it and come back. A binding energy is positive where the two attract. The activation energies are the highest saddle over the lone guest on its site, with and without the cost of making the vacancy, and hold at low temperature while few guests are paired. But where a vacancy costs less than the binding energy, most guests on these sites are paired in equilibrium, so the one with equilibrium vacancies counts from the pair, and equals the migration barrier. Clusters aren't allowed for. A guest that prefers another sort of site has to pay that difference too. A removed host atom goes to a reservoir at either of two limits. Each is where the host meets that pure element (body-centred cubic Ta; N₂ gas) or, if that comes first, where the other element's vacancies cost nothing. Each method has its own limits, which are named as in r²SCAN. These are outer bounds, which ignore antisites, the host's other compounds and any that the guest would form. A relaxation volume is by how much the defect would swell the crystal at a fixed shape (which the bulk modulus also assumes), and directions are on the conventional cell's three axes.", "known_errors": "Against measurements, the main method's activation energies with equilibrium vacancies, taken at a pure element's chemical potential or midway between the two and not at these records' narrower limits, were 51% off on average (2.25 eV, and at worst 101% too high, for Mo in MoSi₂) for 10 cases in TiC, ZrC, NbC, NiAl, MoSi₂, TiSi₂, CoSi₂ and TiN, and 9 were too high. That misses our mark for the values. The other functionals erred alike. The cell's size and the search's limits explain a part. The rest, which wasn't tested, is probably that real samples are off stoichiometry, and diffuse by clusters of defects or along boundaries. So diffusion in a real film may be many decades faster. The barrier wasn't checked apart from the other terms. In tests, a final mesh 1.6 times as dense moved 9 barriers by 0.01 eV on average (0.4% of their size, and 0.03 eV at most), and 21 vacancies' formation energies by 0.03 eV on average (1.4% of their size, and 0.13 eV at most). Cells of twice the size moved 14 barriers by 0.09 eV on average (3.0% of their size, and 0.39 eV at most), and 12 vacancies' formation energies by 0.07 eV on average (2.3% of their size, and 0.29 eV at most). VASP in our DFT code's place moved 7 barriers by 0.01 eV on average (0.3% of their size, and 0.02 eV at most), and 4 vacancies' formation energies by 0.01 eV on average (0.3% of their size, and 0.02 eV at most). The search can miss a lower path or form. Of 53 routes that a test searched again, twice as hard and with other potentials, 4 ended with a saddle or a resting form over 0.1 eV lower, and 2 with one that much higher, by up to 23% of the barrier. Binding energies are less sure in proportion. The denser mesh moved 7 of them by 0.03 eV on average (9% of their size, and 0.06 eV at most), and the larger cells moved 10 by 0.04 eV (10%, and 0.14 eV at most).", "host": {"name": "Ta₂N", "structure": "ε-Fe₂N type, a hexagonal metal with half its octahedral holes filled", "space_group": "P-31m (162)", "r²SCAN lattice constants, Å": [5.29, 5.29, 4.931], "r²SCAN bulk modulus, GPa": 298, "supercell": "108 sites, at least 11.67 Å from their images", "formation energy, eV per atom": {"r²SCAN": -1.03, "PBEsol": -1.06, "RPBE": -0.78, "optB86b-vdW": -1.03}, "r²SCAN mean Bader charges, e": {"Ta": 0.93, "N": -1.86}, "r²SCAN chemical potentials, in eV from the pure elements'": {"Ta-rich": {"Ta": 0.0, "N": -3.09}, "N-rich": {"Ta": -1.54, "N": 0.0}}}, "values": {"migration barrier, eV": {"r²SCAN": 5.15, "PBEsol": 5.07, "RPBE": 4.81, "optB86b-vdW": 4.95}, "vacancy's formation energy, eV": {"against pure Ta": {"r²SCAN": 2.55, "PBEsol": 2.77, "RPBE": 2.24, "optB86b-vdW": 2.67}, "Ta-rich": {"r²SCAN": 2.55, "PBEsol": 2.77, "RPBE": 2.24, "optB86b-vdW": 2.67}, "N-rich": {"r²SCAN": 1.0, "PBEsol": 1.18, "RPBE": 1.06, "optB86b-vdW": 1.12}}, "activation energy with equilibrium vacancies, eV": {"Ta-rich": {"r²SCAN": 6.07, "PBEsol": 6.35, "RPBE": 5.6, "optB86b-vdW": 6.14}, "N-rich": {"r²SCAN": 5.15, "PBEsol": 5.07, "RPBE": 4.81, "optB86b-vdW": 4.95}}, "binding energy of the lowest pair, eV": {"r²SCAN": 1.62, "PBEsol": 1.49, "RPBE": 1.45, "optB86b-vdW": 1.47}, "activation energy at a fixed concentration of vacancies, eV": {"r²SCAN": 3.53, "PBEsol": 3.58, "RPBE": 3.36, "optB86b-vdW": 3.47}, "r²SCAN binding energy of a pair 5.26 Å apart, partly with the quicker settings, eV": 0.05, "the path's highest hop that moves the guest": {"in which": "an atom of Ta moves 2.89 Å and the guest moves 1.41 Å", "its top over the lowest pair, eV": {"r²SCAN": 4.48, "PBEsol": 4.48, "RPBE": 4.24, "optB86b-vdW": 4.36}}, "directions": "That barrier is for travel within the (0 0 1) plane or any equivalent. A vacancy that goes further than 5.5 Å from the guest wasn't tried, and might open more directions at that barrier.", "migration barrier in all three dimensions (an upper bound), eV": {"r²SCAN": 5.44, "PBEsol": 5.34, "RPBE": 5.09, "optB86b-vdW": 5.2}, "agreement": "r²SCAN, PBEsol, RPBE and optB86b-vdW put the migration barrier from 4.81 to 5.15 eV, a spread of 7% of r²SCAN's value."}, "rates": {"about": "Each is log₁₀ of a rate in s⁻¹, as ν exp(−E/kT) with that functional's energy. ν is 3.3 THz, the frequency in a sine-shaped well of the limiting hop's r²SCAN height, length and mass. That leaves out the entropy and the number of equivalent hops, which can add two or more decades, and an error of 0.1 eV is 0.75 decades at 400 °C.", "one pair's passages over the highest saddle": {"100 °C": {"r²SCAN": -57.0, "PBEsol": -56.0, "RPBE": -52.4, "optB86b-vdW": -54.3}, "400 °C": {"r²SCAN": -26.0, "PBEsol": -25.5, "RPBE": -23.5, "optB86b-vdW": -24.5}, "800 °C": {"r²SCAN": -11.7, "PBEsol": -11.3, "RPBE": -10.0, "optB86b-vdW": -10.7}}}, "the lowest form, in r²SCAN": {"form": "The guest lies off the sites, 1.49 Å from the nearest. Empty sites: Ta (1.5 Å from the guest), Ta (1.5 Å from the guest).", "guest's nearest atoms' distances, Å": {"N": [2.64, 2.64, 2.86, 2.86, 2.87, 2.87], "Ta": [2.76, 2.76, 2.76, 2.76, 3.41, 3.41, 3.41, 3.41]}, "guest's Bader charge, e": 0.6, "guest's Bader volume, Å³": 13.9, "guest's moment, μB": 0.0, "relaxation volume, Å³": -0.4, "atoms around the guest (x y z from it, Å)": "N 2.63 0.00 0.10; N -2.64 0.00 -0.09; Ta -1.86 1.60 -1.27; Ta -1.86 -1.60 -1.27; Ta 1.85 1.60 1.28; Ta 1.85 -1.60 1.28; N -0.03 1.54 -2.41; N -0.03 -1.54 -2.41; N 0.02 1.54 2.42; N 0.02 -1.54 2.42; Ta 0.83 3.07 -1.23; Ta 0.83 -3.07 -1.23; Ta -0.84 3.07 1.24; Ta -0.84 -3.07 1.24"}, "the highest saddle, in r²SCAN": {"on a hop in which": "an atom of Ta moves 2.98 Å", "that atom's nearest atoms' distances, Å": {"N": [2.01, 2.19, 2.29], "Ta": [2.62]}, "guest's nearest atoms' distances, Å": {"N": [2.32, 2.35, 2.47], "Ta": [2.96, 2.98, 3.01]}, "guest's Bader charge, e": 0.54, "guest's Bader volume, Å³": 13.1, "guest's moment, μB": 0.0, "relaxation volume, Å³": 7.2, "atoms around the guest (x y z from it, Å)": "N 1.92 0.23 1.30; N -1.03 -1.53 -1.45; N -0.89 1.89 -1.31; Ta -2.74 -1.13 -0.04; Ta 0.97 -1.18 2.56; Ta 0.81 -1.34 -2.57; Ta 2.77 -1.29 0.02; Ta -1.78 0.28 -2.47; Ta 0.91 1.81 2.38; Ta -1.82 0.31 2.54; Ta -2.61 1.87 -0.02; Ta 2.68 1.81 0.02; Ta 0.84 1.82 -2.55; Ta 0.01 3.36 -0.05; N 1.80 -2.70 -1.25"}, "path": {"about": "Energies here are r²SCAN's with the quicker settings, over form A, which is the lowest with the final ones. These hops can be repeated without end, and each round advances the guest by 2.65 Å along [1 1 0] on average.", "forms": {"A": {"energy, eV": 0.0, "form": "The guest lies off the sites, 1.49 Å from the nearest. Empty sites: Ta (1.5 Å from the guest), Ta (1.5 Å from the guest)."}, "B": {"energy, eV": 1.63, "form": "The guest is on a site of Ta, 0.1 Å from its centre. Empty site: Ta (5.2 Å from the guest)."}, "C": {"energy, eV": 1.42, "form": "The guest is on a site of Ta, 0.39 Å from its centre. Empty site: Ta (2.7 Å from the guest)."}, "D": {"energy, eV": 1.66, "form": "The guest is on a site of Ta, 0.08 Å from its centre. Empty site: Ta (5.3 Å from the guest)."}, "E": {"energy, eV": 1.43, "form": "The guest is on a site of Ta, 0.23 Å from its centre. Empty site: Ta (2.8 Å from the guest)."}}, "hops": [{"from": "A", "to": "B", "in which": "an atom of Ta moves 2.89 Å and the guest moves 1.41 Å", "top, eV": 4.44}, {"from": "B", "to": "C", "in which": "an atom of Ta moves 2.8 Å", "top, eV": 4.53}, {"from": "C", "to": "D", "in which": "an atom of Ta moves 2.92 Å", "top, eV": 4.96}, {"from": "D", "to": "E", "in which": "an atom of Ta moves 2.98 Å", "top, eV": 5.12}, {"from": "E", "to": "C", "in which": "the guest moves 2.5 Å", "top, eV": 2.22}, {"from": "C", "to": "B", "in which": "an atom of Ta moves 2.8 Å", "top, eV": 4.53}, {"from": "B", "to": "A", "in which": "an atom of Ta moves 2.89 Å and the guest moves 1.41 Å", "top, eV": 4.44}]}, "run_times": ["r²SCAN relaxation of the perfect supercell, in our DFT code (108 atoms): 62 s on 16 vCPUs (AMD EPYC).", "r²SCAN single points at the full cutoff, on the fine mesh with a search for lower electronic states, and on the coarse mesh, in our DFT code, 2 runs (107 to 108 atoms): 356 to 373 s each on 32 vCPUs (AMD EPYC).", "single points in PBEsol, RPBE, optB86b-vdW, in our DFT code, 2 runs (107 to 108 atoms): 112 to 140 s each on 8 vCPUs (AMD EPYC).", "relaxations of a reference crystal or molecule in each functional, in our DFT code, 8 runs (1 to 9 atoms): 5 to 60 s each on 8 vCPUs (AMD EPYC).", "a search for forms and paths with the learned potential PET-OMat-S 1.0, which only proposes structures (107 atoms): 692 s on 8 vCPUs (Intel Xeon).", "a stretch of the search for the lowest path, which is many r²SCAN relaxations and elastic bands, in our DFT code (107 atoms): 421 s on one H100.", "r²SCAN single points at the full cutoff, on the fine mesh with a search for lower electronic states, and on the coarse mesh, in our DFT code, 9 runs (107 to 108 atoms): 32 to 57 s each on one H100.", "single points in PBEsol, RPBE, optB86b-vdW, in our DFT code, 2 runs (107 to 108 atoms): 18 to 57 s each on one H100.", "a search for single sites' forms with the learned potential PET-OMat-S 1.0, which only proposes structures, 2 runs (107 to 108 atoms): 74 to 506 s each on 4 vCPUs (AMD EPYC).", "r²SCAN relaxations of one site, in our DFT code, 2 runs (107 to 108 atoms): 119 to 264 s each on 8 vCPUs (AMD EPYC, AMD EPYC 9755)."]}